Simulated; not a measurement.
{"formula": "Sc4VRu5", "space_group": "P4/mmm", "property": "plasma frequency and Fermi velocity", "method": {"name": "r²SCAN", "program": "The DFT code and BoltzTraP2 26.3.1", "known_error": "In our tests on 28 metals, its plasma frequencies missed the measured ones by 13% in the median and were mostly too high, most of all in the magnets Fe and FeSn, at 1.7 and 2.6 times the measured."}, "notes": ["BoltzTraP2 interpolated the bands from 840 irreducible k-points. The sums over the Fermi surface are at 300 K, without spin–orbit coupling. The plasma frequency is Drude's, unscreened. All electrons are taken to have one mean free path λ, which isn't calculated. Correlations that make electrons heavier are left out."], "structure": {"cell": {"a": 3.13, "c": 15.971}, "sites": [["Sc", "2g", 0, 0, 0.1978], ["Sc", "2g", 0, 0, 0.3987], ["V", "1a", 0, 0, 0], ["Ru", "1d", 0.5, 0.5, 0.5], ["Ru", "2h", 0.5, 0.5, 0.0881], ["Ru", "2h", 0.5, 0.5, 0.2954]], "relaxed_in": "r²SCAN", "starting_structure": "a calculated one from the Alexandria database"}, "values": {"plasma_frequency_eV": 5.49, "rms_fermi_velocity_1e5_m_per_s": 6.16, "resistivity_times_mean_free_path_1e-16_ohm_m2": 10.8, "lowest_plasma_frequency_eV": 3.69, "highest_plasma_frequency_eV": 6.2, "resistivity_times_mean_free_path_along_best_axis_1e-16_ohm_m2": 8.76, "resistivity_times_mean_free_path_along_worst_axis_1e-16_ohm_m2": 20.3}, "ground_state": {"method": "r²SCAN", "program": "dft", "energy_above_hull_meV_per_atom": 11, "magnetic_order": "none"}, "notes_on_the_results": {"notes": ["The plasma frequency is 6.20 eV in the ab plane and 3.69 along c, with a root mean square of 5.49. On their own k-mesh, these sums have 0.48 states per eV and atom at the Fermi level.", "The resistivity times λ is 8.76 × 10⁻¹⁶ Ω m² in the ab plane and 20.3 along c, with a harmonic mean of 10.8."]}, "run_times": {"this_property": ["r²SCAN single point with band energies (10 atoms, 324 k-points, bands at 63 k-points): 12 s on 4 vCPUs (AMD EPYC).", "r²SCAN single point with band energies, 6 runs (10 atoms, 324 k-points): from 11 s (bands at 144 k-points) to 20 s (bands at 320 k-points) on 16 vCPUs (AMD EPYC), summing to 97 s.", "BoltzTraP2, band interpolation and Boltzmann transport, 4 runs (10 atoms): from 6 s (9 bands, 63 irreducible k-points) to 12 s (10 bands, 840 irreducible k-points) on 4 vCPUs (AMD EPYC), summing to 35 s.", "Together these used 29 vCPU-minutes."]}}